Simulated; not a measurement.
{"formula": "NaHoGeO4", "space_group": "Pnma", "property": "dielectric response", "method": {"name": "r²SCAN perturbation theory, at 0 K", "program": "our DFT code", "known_error": "In our tests against measurements, in r²SCAN, electronic permittivities of main-group and closed-shell compounds were typically 4% too high (65 crystals), and static ones under 20 were 4% off (85, mostly measured at room temperature); in oxides with 4f in the core, three electronic ones were within 7% and four static ones under 30 were 1 to 22% off."}, "notes": ["The indices and the reflectance, at normal incidence, hold well below the gap and above the vibrations, and the polarisability is by Clausius and Mossotti's relation. A single permittivity is a mean over directions, and the single index and the reflectance follow from the mean electronic permittivity. The principal indices are listed lowest first, and the birefringence is their spread.", "Tensors have x along a and y in the plane of a and b, and a Born tensor is that of the atom at its site's listed position, with a row for each direction of the field. An element's sites are numbered in the structure's order.", "The listed frequencies are harmonic, at Γ and transverse, with each degenerate set given once. Stability away from Γ wasn't calculated.", "The remaining notes are on the crystal's structure and ground state.", "Ho is calculated as trivalent, with its 4f electrons held in the core, so their moment and levels are left out. Its PAW file is pslibrary's, regenerated with an added f projector that was set by agreement with VASP.", "The gap in r²SCAN is usually too narrow, but the 4f levels that are left out, above all Pr's and Tb's, can really lie inside a wide gap, and make the real one narrower still."], "structure": {"cell": {"a": 11.363, "b": 6.406, "c": 5.252}, "sites": [["Na", "4a", 0, 0, 0], ["Ho", "4c", 0.2229, 0.25, 0.4959], ["Ge", "4c", 0.403, 0.25, 0.0552], ["O", "4c", 0.046, 0.25, 0.3247], ["O", "4c", 0.3897, 0.25, 0.7276], ["O", "8d", 0.1738, 0.5416, 0.7089]], "relaxed_in": "r²SCAN", "starting_structure": "a measured one from the Crystallography Open Database"}, "values": {"static_permittivity": 8.32, "electronic_permittivity": 3.08, "ionic_permittivity": 5.24, "refractive_index": 1.76, "principal_refractive_indices": [1.737, 1.748, 1.781], "birefringence": 0.043, "reflectance_below_the_gap": 0.075, "electronic_polarisability_Å3_per_formula_unit": 9.34, "static_permittivity_tensor": [[8.59, 0, 0], [0, 9.31, 0], [0, 0, 7.07]], "electronic_permittivity_tensor": [[3.17, 0, 0], [0, 3.05, 0], [0, 0, 3.02]], "born_charges_e": [{"site": "Na", "mean": 1.06, "tensor": [[1.03, -0.15, 0], [-0.1, 0.98, 0.06], [0.01, 0.03, 1.18]]}, {"site": "Ho", "mean": 3.76, "tensor": [[4.02, 0, 0.13], [0, 3.91, 0], [0.11, 0, 3.34]]}, {"site": "Ge", "mean": 3.08, "tensor": [[3.3, 0, 0.16], [0, 2.97, 0], [-0.14, 0, 2.96]]}, {"site": "O1", "mean": -1.95, "tensor": [[-3.08, 0, -0.07], [0, -1.38, 0], [-0.15, 0, -1.39]]}, {"site": "O2", "mean": -1.87, "tensor": [[-1.88, 0, -0.52], [0, -1.33, 0], [-0.59, 0, -2.42]]}, {"site": "O3", "mean": -2.04, "tensor": [[-1.69, 0.27, -0.32], [0.34, -2.57, -0.36], [-0.39, -0.3, -1.84]]}], "infrared_active_frequencies_cm-1": [111, 116, 124, 138, 152, 157, 167, 170, 197, 198, 206, 232, 237, 251, 252, 271, 281, 289, 296, 305, 318, 372, 385, 396, 422, 423, 461, 517, 649, 733, 733, 770, 778, 792, 844], "permittivity_that_each_adds": [0.17, 0.01, 0.0, 0.03, 0.59, 0.17, 0.3, 0.02, 0.0, 0.0, 0.0, 0.26, 0.39, 0.25, 0.06, 0.17, 0.07, 0.11, 0.11, 0.31, 0.32, 0.36, 0.41, 0.15, 0.01, 0.0, 0.31, 0.09, 0.23, 0.03, 0.12, 0.07, 0.09, 0.01, 0.01], "other_optical_frequencies_cm-1": [62, 69, 86, 107, 109, 111, 127, 135, 136, 160, 162, 174, 176, 179, 186, 197, 211, 212, 226, 253, 256, 283, 290, 292, 312, 318, 364, 368, 376, 380, 412, 412, 415, 430, 447, 466, 546, 647, 648, 649, 708, 712, 763, 782, 790, 803], "highest_polar_longitudinal_frequency_cm-1": 859}, "ground_state": {"method": "r²SCAN", "program": "our DFT code", "energy_above_hull_meV_per_atom": 0, "magnetic_order_without_4f_moments": "none"}, "notes_on_the_results": {"notes": ["Of the 5.24 that the ions add to the mean permittivity, 0.59 comes from the vibration at 152 cm⁻¹ (kinetic energy 29% Na, 29% Ho, 23% Ge and 20% O). The lowest vibration that adds 0.1 or more is at 111 cm⁻¹ (77% Na and 15% Ho), and adds 0.17. The polar vibrations' mean frequency, weighted by what each adds and taken over inverse squares, is 231 cm⁻¹.", "The lowest optical vibration's kinetic energy is 75% Ho and 15% Ge, and the highest one's 83% O and 16% Ge.", "The structure's symmetry forbids piezoelectricity."]}, "run_times": {"this_property": ["Our DFT code, r²SCAN DFPT Γ-point phonons, permittivity and Born charges with their ground state (28 atoms, 24 k-points, 96-point k-mesh for the field's response in a reduced basis): 13 min on 16 vCPUs (Intel Xeon)."]}}